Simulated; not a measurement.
{"formula": "MgWO4", "space_group": "P2/c", "property": "the gap and the moments in a hybrid functional", "method": {"name": "a hybrid functional, starting from the crystal as relaxed in r²SCAN", "program": "dft", "settings": {"hybrid": "r2SCAN0"}, "run_in": "r²SCAN0", "as_run": ["The DFT code calculated the crystal as relaxed in r²SCAN, with no atom moved, in r²SCAN0, which has 25% exact exchange at every range, with the rest of exchange and correlation from r²SCAN."], "in_general": "Bands and any moments are made self-consistent in the hybrid from the ground state's magnetic order, with atoms held and without spin–orbit coupling. The less a crystal screens, the more exact exchange it needs. In our tests against 125 nonmagnetic solids' measured gaps, HSE06 was mostly nearer where PBE0 gave under 5 eV, which averaged 0.5 too wide. PBE0 was nearer above. Beyond 6.5 eV both fell short. The DFT code gives the levels and the moments, and our own scripts find the band edges among them."}, "notes": ["The DFT code calculated the crystal as relaxed in r²SCAN, with no atom moved, in r²SCAN0, which has 25% exact exchange at every range, with the rest of exchange and correlation from r²SCAN."], "values": {"band_gap_by_r²SCAN0_in_eV": 5.92}, "structure": {"cell": {"a": 4.685, "b": 5.687, "c": 4.923, "beta": 90.5}, "sites": [["Mg", "2e", 0, 0.1712, 0.25], ["W", "2f", 0.5, 0.6827, 0.25], ["O", "4g", 0.243, 0.1229, 0.5995], ["O", "4g", 0.284, 0.3925, 0.0634]], "relaxed_in": "r²SCAN", "starting_structure": "a measured one from the Crystallography Open Database"}, "notes_on_the_results": {"notes": ["Band gap (r²SCAN0): 5.92 eV, indirect, from a point near k = (0.31, 0, −0.3) to the zone-boundary point k = (0, 0.5, 0). The least direct gap is 5.99 eV, at the zone-boundary point k = (0, 0.5, 0). r²SCAN's own gap is 3.80 eV, from the zone-boundary point k = (0.5, 0, 0) to the zone-boundary point k = (0, 0.5, 0), and its least direct gap is 3.88 eV. Here k is in the reciprocal axes of the conventional cell."]}, "run_times": {"this_calculation": ["r²SCAN0 single point with band energies (12 atoms, 48 k-points, bands at 7 k-points): 56 s on 16 vCPUs (Intel Xeon)."]}}